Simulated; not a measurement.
{"formula": "Rb2CrNp2S6", "space_group": "C2/m", "property": "band gap", "method": {"name": "HSE06, without phonons or spin–orbit coupling", "program": "dft"}, "notes": ["HSE06 exaggerates a metal's splitting of the spins, and can make a half-metal of one that really has no such gap, or no moments.", "The calculation keeps the crystal's symmetry, so it could miss a gap that needs orbitals or charges to order, or atoms to pair.", "The remaining notes are on the crystal's structure and ground state.", "A partly filled 5f shell has several states in r²SCAN, and a calculation can end in one that is up to 0.1 eV per atom above the lowest, with another gap and another ranking of the magnetic orders.", "The ground state's moments on neptunium are the spins alone, without the orbital moments that spin–orbit coupling brings. The real moments on neptunium, and their order, may be quite different, or they may vanish.", "r²SCAN puts the filled 5f levels of neptunium too high and the empty ones too low, which can close a gap, and then makes its magnetic order unreliable.", "Without a U, r²SCAN+rVV10 can turn an insulating sulfide or selenide with moments into a metal, as r²SCAN did GaV₄S₈ in our tests, though most such metals had no gap in HSE06 either.", "r²SCAN+rVV10 can give a metal moments that are too large, or that the real one lacks, and can choose the wrong order."], "caution": "Some of these results are doubtful; see the notes after them.", "values": {"band_gap_eV": 0.0, "gap_of_one_spin_eV": 3.65}, "structure": {"cell": {"a": 6.82, "b": 11.531, "c": 8.066, "beta": 106.48}, "sites": [["Rb", "4g", 0, 0.1717, 0], ["Cr", "2c", 0, 0, 0.5], ["Np", "4h", 0, 0.3321, 0.5], ["S", "4i", 0.2395, 0, 0.318], ["S", "8j", 0.2191, 0.1532, 0.6841]], "relaxed_in": "r²SCAN+rVV10", "starting_structure": "a calculated one from the Alexandria database"}, "ground_state": {"method": "r²SCAN+rVV10", "program": "dft", "energy_above_hull_meV_per_atom": 64, "band_gap_eV": 0.0, "band_gap_with_spin_orbit_eV": 0.0, "magnetic_order": "ferromagnetic", "kind_of_order_is_decided_in_this_method": false}, "notes_on_the_results": {"notes": ["The bands touch, cross or nearly do, so any gap is under 0.05 eV.", "The band edges aren't followed once the gap has closed, so how far the bands overlap or have crossed is unknown.", "It is a half-metal in HSE06: the minority spin has a gap of 3.65 eV, with the Fermi level about 2.2 eV above the gap's lower edge.", "In r²SCAN+rVV10 it is a half-metal too.", "The remaining notes are on the crystal's structure and ground state.", "The magnetic order is undecided, since the runs disagree on how the lowest states rank.", "The magnetic order is in doubt, since the runs that ranked the orders may have filled the orbitals differently."], "on_the_method": {"known_error": "In our tests HSE06 and r²SCAN disagreed on which magnets are half-metals, as on Co₂MnSi and Co₂FeSi, and we have no test of one spin's gap against measurement."}}, "run_times": {"this_property": ["HSE06 single point with band energies, 4 runs (11 atoms, 48 k-points, spin-polarised): from 9.2 min (bands at 5 k-points) to 19 min (bands at 17 k-points) on 16 vCPUs (Intel Xeon), summing to 56 min.", "PBEsol+U single point, 6 runs (11 atoms, 12 k-points, spin-polarised): 9 s to 1.9 min each on 4 vCPUs (Intel Xeon), summing to 3.3 min.", "PBEsol+U search for the lowest filling of the orbitals (11 atoms, 12 k-points, spin-polarised, light settings): 2.3 min on 4 vCPUs (Intel Xeon).", "Together these used 15 vCPU-hours."]}}